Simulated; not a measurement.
{"formula": "Mg7In2Ga2", "space_group": "C2/m", "property": "optical response and colour of a metal", "method": {"name": "r²SCAN", "program": "dft", "known_error": "In our tests on 21 metals, its reflectance near 633 nm missed the measured one by 4 percentage points in the median, but by 19 to 28 in copper, TiN and AuAl₂, and in an earlier test by 38 in VN."}, "notes": ["The spectrum is that of independent particles, without local fields or spin–orbit coupling. The free electrons' damping isn't calculated, but taken as 0.1 eV. The transitions between bands are smeared by 0.1 eV, and their lifetimes, which would smooth peaks and dips, are left out.", "A reflectance is a flat surface's at normal incidence, and the colour is that of its mirror reflection in daylight. They and ε are means over polarisations. The film is free-standing and has that mean ε, and the sunlight is AM1.5G. The sphere is far smaller than the wavelength, and a value for a range is a mean over photon energy.", "The lowest plasmon is taken as the first energy at which ε₁ rises through zero with an ε₂ under 2, or under 5 if that zero is sharp. The strongest peak of energy loss can lie far higher. Over 8 eV ε₁ often grazes zero, so the plasmon can be many eV wide, and another zero could have counted. Its energy hasn't been tested against measurement."], "values": {"unscreened_plasma_energy_of_free_electrons_eV": 5.32, "least_unscreened_plasma_energy_over_polarisations_eV": 4.81, "polarisation_of_plasmon_and_onset": "in the direction in which the crystal conducts best", "lowest_plasmon_eV": 11.82, "interband_onset_eV": null, "reflectance_percent": {"450 nm": 82, "550 nm": 82, "633 nm": 81, "650 nm": 81}, "permittivity_at_633_nm": {"ε1": -30, "ε2": 23}, "interband_ε2": {"0.5 eV": 154, "0.75 eV": 112, "1 eV": 90, "1.25 eV": 62, "1.5 eV": 41, "2 eV": 22, "3 eV": 7.2, "5 eV": 1.4}, "plasmonic_quality_−ε1/ε2_at_633_nm": 1.3, "colour_CIELAB": {"L*": 92, "a*": 0, "b*": -1, "C*": 1}, "sunlight_absorbed_by_an_opaque_piece_percent": 18, "daylight_through_a_10_nm_film_percent": 15, "width_of_hyperbolic_range_eV": 0.0, "absorption_of_a_small_sphere_in_water_um2_per_um3": {"400 to 700 nm": 6.9, "700 to 1350 nm": 1.8}, "mean_interband_ε2_from_800_to_2500_nm": 88}, "structure": {"cell": {"a": 6.968, "b": 8.524, "c": 8.458, "beta": 107.35}, "sites": [["Mg", "2a", 0, 0, 0], ["Mg", "4i", 0.1173, 0, 0.3731], ["Mg", "8j", 0.2126, 0.3117, 0.1673], ["In", "4h", 0, 0.303, 0.5], ["Ga", "4i", 0.3957, 0, 0.1851]], "relaxed_in": "r²SCAN", "starting_structure": "a calculated one from the Alexandria database"}, "ground_state": {"method": "r²SCAN", "program": "dft", "energy_above_hull_meV_per_atom": 71, "magnetic_order": "none"}, "notes_on_the_results": {"notes": ["The free electrons' plasma energy is 5.32 eV (5.8 at 6° from c, 5.3 along b and 4.8 nearly perpendicular to the bc plane). The plasmon is given for light polarised in the direction in which the crystal conducts best. With the transitions between bands, the lowest plasmon lies at 11.82 eV, where that polarisation's ε₁ rises through zero and ε₂, with the free electrons' part, is 0.08.", "For light polarised in the direction in which the crystal conducts best, the ε₂ of the transitions between bands is already over 1 at 0.3 eV, the lowest energy that is looked at, so no onset is given. A clear window, in which it stays under 1 just above the plasmon, is looked for only where the plasmon lies under 5 eV.", "At 633 nm, depending on the polarisation, the reflectance runs from 78 to 84%, a contrast of 5 points by the unrounded values.", "The absorption of a small sphere of it in water has no strong, clear peak between 0.5 and 5 eV, but rises to 130 μm² per μm³ by 5 eV. The sphere's plasmon needs ε₁ near −3.5 and a small ε₂."]}, "run_times": {"this_property": ["r²SCAN single point with independent-particle optics (11 atoms, 288 k-points, 144-point k-mesh for the optics, 130 bands, k·p interpolation between the k-points): 46 s on 16 vCPUs (AMD EPYC)."]}}